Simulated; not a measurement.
{"material": "I4/mcm Ta₂Si(112) on Fddd TiSi₂(010)", "family": "joints between two conductors", "design": {"substrate": "TiSi2", "film": "Ta2Si", "fit": 1}, "method": "One abrupt interface between two stoichiometric slabs in vacuum, at 0 K, with the film strained to the substrate. Indices are on the axes of each space group's standard setting. Each crystal was relaxed beforehand in r²SCAN+rVV10 in VASP. The learned potential PET-MAD ranked its faces and endings, and with D3 chose the arrangement, and but for magnetic metals and some other magnets set the film's thinning and inner displacements and each slab's far face, which DFT holds as they are. r²SCAN+rVV10 in our DFT code (PAW, 480 eV, dipole correction) relaxed up to 6 Å on each side of the interface, and the same atoms of each slab alone, for up to three pairs of endings. The values are those of the pair with the highest work of separation less the cost of its two cuts, which is the potential's less what the bare slabs gain in DFT.", "check_against_measurements": {"summary": "The works were compared with published values for 30 pairs. The 6 pairs of solid elements, whose values rest on estimated surface energies, were 0.27 J/m² off (root mean square), but the 24 of a metal on a carbide, nitride or boride, mostly measured as liquid drops and then raised by 28% (the median by which the solid metals' calculated surface energies exceed their liquids' measured surface tensions), were 1.3 J/m² too high on average, and their differences hardly beat predicting none (1.15 against 1.26 J/m²). The work functions of 41 faces, nearly all of elements, were 0.31 eV off, and 0.11 eV too low on average. Works between other compounds, and the distance, are unchecked. About a fifth of the library was added after this comparison: most of its magnets, ordered alloys and semimetals, every crystal of over 24 atoms, and those with Pr, Nd or a noble gas.", "properties": {"work of separation": {"bar": "missed, with an error in a change of 1.18 J/m², against a bar of 0.45 and 1.44 for predicting no change", "least_change_taken_as_resolved": "1.45 J/m²"}, "contact potential": {"bar": "missed, with an error in a change of 0.41 eV, against a bar of 0.30 and 0.82 for predicting no change", "least_change_taken_as_resolved": "0.45 eV"}}}, "warnings": ["Nothing tests how far the two crystals would react in time, or whether this interface could be grown. Other faces, endings or oxygen contents can give very different values."], "caution": "Some of these results are doubtful; see the notes after them.", "substrate": {"formula": "TiSi2", "space_group": "Fddd", "lattice_lengths_A": [4.777, 8.226, 8.508], "face": "(010)", "cells_in_the_ending": 1, "outer_planes_before_relaxing": "Si, Ti at 0.7 Å, Si at 1.4 Å, Si at 2.1 Å", "on_the_relaxed_bare_face": "each element's outermost atom lies at a depth of 0.0 Å for Si and 0.6 Å for Ti", "bare_work_function_eV": 4.36}, "film": {"formula": "Ta2Si", "space_group": "I4/mcm", "lattice_lengths_A": [6.152, 6.152, 5.042], "face": "(112)", "cells_in_the_ending": 1, "outer_planes_before_relaxing": "Ta, Ta at 0.8 Å, Ta₂Si₂ at 1.5 Å, Ta at 2.2 Å", "on_the_relaxed_bare_face": "each element's outermost atom lies at a depth of 0.0 Å for Ta and 1.1 Å for Si", "note": "The lattice lengths are the unstrained crystal's, and the bare levels the strained film's.", "bare_work_function_eV": 3.64}, "fit": "1 cell of Ta₂Si(112) on 2 of TiSi₂(010), with [11-1] along [101], in 40.6 Å² and 72 atoms; the film is strained by −2.3% and −4.9% in the plane and +2.6% along its normal", "values": {"work_of_separation_J_per_m2": 4.46, "shortest_distance_across_A": 2.31, "contact_potential_eV": -0.72}, "standard_errors": {}, "definitions": {"work_of_separation_J_per_m2": "The energy to part the interface into two relaxed slabs, with the film still strained.", "shortest_distance_across_A": "The shortest distance between an atom of the substrate and one of the film.", "contact_potential_eV": "The film's work function less the substrate's, on the bare faces that join."}, "search": ["the learned potential PET-MAD, with D3's dispersion, relaxed 30 placings of 3 pairs of endings, and has a work of separation of 4.97 J/m² for this one", "TiSi₂ ends, before relaxing and in one cell of its face, in Si, Ti at 0.7 Å, Si at 1.4 Å, Si at 2.1 Å", "Ta₂Si ends, before relaxing and in one cell of its face, in Ta, Ta at 0.8 Å, Ta₂Si₂ at 1.5 Å, Ta at 2.2 Å"], "other_endings": ["in the same DFT with Ta₂Si ending in Ta, Ta₂Si₂ at 0.7 Å, Ta at 1.4 Å, Ta at 2.2 Å, which ranks 0.25 J/m² behind: contact potential −0.29 eV and work of separation 4.04 J/m², with a bare work function of 4.08 eV for Ta₂Si and Si–Si nearest across (its joined cell's furthest atom, of Si, moved 1.62 Å; less sure, for a rearranged joined cell)", "in the same DFT with Ta₂Si ending in Ta₂Si₂, Ta at 0.7 Å, Ta at 1.5 Å, Ta₂Si₂ at 2.2 Å, which ranks 0.42 J/m² behind: contact potential −0.17 eV and work of separation 4.03 J/m², with a bare work function of 4.19 eV for Ta₂Si and Si–Si nearest across (its joined cell's furthest atom, of Si, moved 1.08 Å; less sure, for the start of a reaction or of mixing)"], "bonding": "shortest distance across 2.31 Å (Si–Si, the film's atom first); contacts within 1.17 times their covalent radii and 0.7 Å of both atoms' shortest: Si–Si 4.9 per nm² at 2.31–2.46 Å, Ta–Si 29.5 per nm² at 2.52–2.95 Å, Si–Ti 4.9 per nm² at 2.67–3.00 Å, Ta–Ti 14.8 per nm² at 2.80–3.26 Å", "structure": {"cell_A": [[-2.389, 4.254, 0.0], [-7.166, -4.254, 0.0], [0.0, 0.0, 38.4]], "symbols": "Si Ti Si Si Ti Si Si Ti Si Si Ti Si Si Ti Si Si Ti Si Si Ti Si Si Ti Si Si Ti Si Si Ti Si Si Ti Si Si Ti Si Ta Ta Si Si Ta Ta Ta Ta Si Si Ta Ta Ta Ta Si Si Ta Ta Ta Ta Si Si Ta Ta Ta Ta Si Si Ta Ta Ta Ta Si Si Ta Ta", "substrate_atoms": 36, "positions_from_the_learned_potential_A": [[-1.2, 2.12, 6.96], [-4.77, -0.0, 7.49], [-3.58, 2.13, 8.23], [-2.39, 0.0, 8.63], [-1.2, 2.13, 9.56], [-4.78, 0.0, 10.25], [-3.59, 2.13, 10.8], [-2.39, 0.0, 11.54], [-8.36, -2.13, 12.26], [-4.78, 0.0, 12.88], [-3.58, 2.13, 13.63], [-2.4, -0.0, 14.16], [-1.19, 2.12, 14.91], [-4.77, -0.01, 15.67], [-5.9, -2.19, 16.53], [-2.37, 0.08, 16.5], [-1.23, 2.14, 17.67], [-4.0, 0.28, 18.14], [-5.98, 2.12, 6.96], [-9.55, -0.0, 7.49], [-5.97, -2.12, 8.23], [-7.16, 0.0, 8.63], [-3.59, -2.13, 9.56], [-7.17, -4.25, 10.25], [-5.98, -2.13, 10.8], [-7.17, 0.0, 11.54], [-3.58, -2.13, 12.26], [-7.17, -4.25, 12.88], [-5.97, -2.13, 13.62], [-7.17, 0.0, 14.22], [-5.97, 2.12, 14.92], [-9.52, 0.01, 15.69], [-3.61, 2.19, 16.5], [-7.09, -0.11, 16.66], [-5.98, 1.96, 17.81], [-8.35, 0.5, 18.53], [-7.16, -1.5, 31.16], [-4.88, -0.18, 31.17], [-9.08, 0.19, 31.44], [-5.3, 2.38, 31.42], [-1.92, 0.36, 30.53], [-7.16, 1.22, 29.97], [-4.16, 1.56, 29.09], [-1.84, 2.99, 29.12], [-3.6, -0.95, 29.09], [-7.15, -3.03, 29.1], [-6.04, -0.83, 28.37], [-1.76, 0.1, 27.63], [-8.33, 0.51, 26.91], [-6.03, 1.88, 26.91], [-7.79, -1.99, 26.9], [-4.17, 0.14, 26.91], [-3.06, 2.3, 26.18], [-5.91, -1.01, 25.44], [-2.95, -0.6, 24.69], [-0.65, 0.83, 24.69], [-4.8, 1.16, 24.68], [-8.35, -0.93, 24.7], [-7.21, 1.23, 23.98], [-2.93, 2.17, 23.21], [-7.1, -1.63, 22.51], [-4.8, -0.28, 22.44], [-8.96, 0.12, 22.52], [-5.38, 2.2, 22.48], [-1.84, 0.11, 21.77], [-7.12, 1.05, 20.91], [-4.11, 1.49, 20.33], [-1.79, 2.97, 20.41], [-3.6, -1.04, 20.16], [-7.21, -3.03, 20.32], [-6.06, -0.96, 19.16], [-1.42, -0.41, 18.77]], "relaxed_positions_A": [[-1.2, 2.12, 6.96], [-4.77, -0.0, 7.49], [-3.58, 2.13, 8.23], [-2.39, 0.0, 8.63], [-1.2, 2.13, 9.56], [-4.78, 0.0, 10.25], [-3.59, 2.13, 10.8], [-2.39, 0.0, 11.54], [-8.36, -2.13, 12.26], [-4.78, 0.0, 12.88], [-3.59, 2.14, 13.65], [-2.4, -0.0, 14.21], [-1.19, 2.13, 14.93], [-4.77, -0.0, 15.74], [-5.92, -2.17, 16.61], [-2.37, 0.07, 16.58], [-1.22, 2.13, 17.78], [-4.0, 0.31, 18.23], [-5.98, 2.12, 6.96], [-9.55, -0.0, 7.49], [-5.97, -2.12, 8.23], [-7.16, 0.0, 8.63], [-3.59, -2.13, 9.56], [-7.17, -4.25, 10.25], [-5.98, -2.13, 10.8], [-7.17, 0.0, 11.54], [-3.58, -2.13, 12.26], [-7.17, -4.25, 12.88], [-5.97, -2.13, 13.63], [-7.17, 0.0, 14.26], [-5.98, 2.12, 14.95], [-9.52, 0.02, 15.74], [-3.6, 2.19, 16.54], [-7.09, -0.08, 16.73], [-5.99, 1.98, 17.88], [-8.29, 0.49, 18.64], [-7.1, -1.57, 31.35], [-4.83, -0.24, 31.36], [-9.02, 0.12, 31.64], [-5.24, 2.32, 31.61], [-1.87, 0.29, 30.73], [-7.1, 1.15, 30.16], [-4.1, 1.49, 29.28], [-1.78, 2.92, 29.32], [-3.54, -1.01, 29.28], [-7.09, -3.1, 29.29], [-5.99, -0.9, 28.56], [-1.7, 0.03, 27.82], [-8.27, 0.45, 27.1], [-5.97, 1.81, 27.1], [-7.74, -2.06, 27.1], [-4.12, 0.07, 27.1], [-3.0, 2.23, 26.37], [-5.85, -1.08, 25.63], [-2.89, -0.67, 24.88], [-0.6, 0.76, 24.88], [-4.74, 1.09, 24.87], [-8.29, -1.0, 24.89], [-7.14, 1.15, 24.12], [-2.91, 2.15, 23.4], [-7.1, -1.66, 22.64], [-4.75, -0.29, 22.59], [-8.95, 0.1, 22.67], [-5.34, 2.19, 22.63], [-1.81, 0.08, 21.87], [-7.1, 1.06, 21.08], [-4.11, 1.48, 20.46], [-1.77, 2.99, 20.54], [-3.59, -1.04, 20.25], [-7.21, -3.02, 20.4], [-6.04, -0.96, 19.29], [-1.39, -0.44, 18.86]], "largest_force_eV_per_A": 0.064}, "notes_on_the_results": {"warnings": ["The joined cell has rearranged, moving an atom of Si in TiSi₂ by 1.4 Å, and another search could end elsewhere."]}, "run_times": ["structure search with the learned potential PET-MAD and D3 (72 atoms): 155 s on 16 vCPUs (AMD EPYC).", "r²SCAN+rVV10 relaxation of a slab in our DFT code, 7 runs (36 to 72 atoms): 35 to 247 s each on 16 vCPUs (Intel Xeon).", "r²SCAN+rVV10 single point of a slab in our DFT code, 7 runs (36 to 72 atoms): 39 to 202 s each on 16 vCPUs (Intel Xeon)."]}